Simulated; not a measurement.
{"formula": "RbAu5", "space_group": "P6/mmm", "property": "relaxed structure and formation energy", "method": {"name": "r²SCAN", "program": "dft", "known_error": "On alloys and other crystals with few anions or none in our tests, it missed measured formation enthalpies by 0.05 eV per atom and volumes by 1.5% on average. Its competing phases and elements may have used one too. Put on one zero, their energies agreed within 0.13 meV per atom in nine of ten, but about one magnetic run in fifty ended in another state."}, "notes": ["A learned potential took the relaxation's first steps, and DFT finished it. No distortion of lower symmetry was looked for, except any that an order of spins or orbitals brings, so the crystal may be unstable against one.", "The values with spin–orbit coupling rest on a further run, with no atom moved. All the others leave it out.", "The hull is built from a list of measured and predicted phases of these elements, in the same method. Most of those were relaxed by a learned potential and then loosely by DFT, which in a few left the potential's cell as it was.", "In our tests the cohesive energies of 22 transition metals missed by 0.4 eV per atom on average, and a compound carries its elements' errors in proportion.", "The states at the Fermi level are averaged over about 0.1 eV.", "A label such as Au1 counts that element's sites, in the structure's order.", "The formation energy is relative to bcc Rb and fcc Au.", "Our list of phases has no other structure of this formula, so none was compared."], "structure": {"cell": {"a": 5.843, "c": 4.461}, "sites": [["Rb", "1a", 0, 0, 0], ["Au", "2c", "1/3", "2/3", 0], ["Au", "3g", 0.5, 0, 0.5]], "relaxed_in": "r²SCAN", "before_relaxation": {"source": "a measured one from the Crystallography Open Database", "space_group": "P6/mmm", "cell": {"a": 5.762, "c": 4.442}, "sites": [["Rb", "1a", 0, 0, 0], ["Au", "2c", "1/3", "2/3", 0], ["Au", "3g", 0.5, 0, 0.5]]}}, "values": {"formation_energy_eV_per_atom": -0.215, "energy_above_hull_meV_per_atom": 0, "cohesive_energy_eV_per_atom": 3.19, "band_gap_eV": 0.0, "states_at_fermi_level_per_eV_per_atom": 0.22, "unenhanced_sommerfeld_coefficient_mJ_per_K2_per_mol_of_atoms": 0.52, "density_g_per_cm3": 13.47, "volume_Å3_per_atom": 21.99, "magnetic_order": "none", "formation_energy_with_spin_orbit_eV_per_atom": -0.209, "band_gap_with_spin_orbit_eV": 0.0, "states_at_fermi_level_with_spin_orbit_per_eV_per_atom": 0.23, "dimensions_of_bonding": 3, "is_polar": false, "nearest_neighbours_Å": {"Au–Au": 2.8, "Rb–Au": 3.37}, "neighbours": {"Rb": "18 Au (6 at 3.37 and 12 at 3.68 Å)", "Au1": "9 Au (6 at 2.80 and 3 at 3.37 Å) and 3 Rb at 3.37 Å", "Au2": "8 Au (4 at 2.80 and 4 at 2.92 Å) and 4 Rb at 3.68 Å [icosahedron]"}, "lowest_mixture_of_other_formulas": [{"formula": "Rb3Au7", "space_group": "Cmmm", "share_of_atoms": 0.556, "formation_energy_eV_per_atom": -0.31, "structure_is_from": "the Materials Project"}, {"formula": "Au", "share_of_atoms": 0.444}], "energy_above_that_mixture_meV_per_atom": -43}, "measured": ["Measured at an unlisted temperature: a = 5.762 Å and c = 4.442 Å (Zachwieja, Journal of Alloys and Compounds 196, 187, 1993; COD 1528238). The relaxed volume is 3.3% larger.", "Measured: volume 21.30 Å³/atom (diffraction).", "Measured: volume 21.29 Å³/atom (diffraction)."], "notes_on_the_results": {"notes": ["The relaxed crystal is itself among the listed phases, one from the Materials Project, and the Materials Project or the COD lists a sample in its space group.", "No lower state came from starting with parallel spins.", "Its electrons could fill whole bands, but these overlap the next by at least 1.91 eV."]}, "run_times": {"relaxation_and_ground_state": ["r²SCAN single point, 5 runs (6 atoms): from 6 s (80 k-points, spin-polarised) to 12 s (891 k-points) on 4 vCPUs (AMD EPYC), summing to 44 s.", "r²SCAN relaxation (6 atoms, 441 k-points, 6 steps): 16 s on 4 vCPUs (AMD EPYC).", "r²SCAN relaxation (6 atoms, 891 k-points, 4 steps): 8 s on 16 vCPUs (AMD EPYC).", "r²SCAN single point with band energies (6 atoms, 441 k-points, bands at 152 k-points): 13 s on 4 vCPUs (AMD EPYC).", "r²SCAN single point with density of states (6 atoms, 175 k-points, 1,400-point k-mesh for the density of states): 12 s on 4 vCPUs (AMD EPYC).", "r²SCAN+SOC single point with density of states (6 atoms, 175 k-points, 1,400-point k-mesh for the density of states): 16 s on 16 vCPUs (AMD EPYC).", "Together these used 12 vCPU-minutes."]}}